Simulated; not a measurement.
{"material": "Pa-3 PdSb₂(100) on Fm-3m HfN(100)", "family": "joints between two conductors", "design": {"substrate": "HfN", "film": "PdSb2", "fit": 1}, "method": "One abrupt interface between two stoichiometric slabs in vacuum, at 0 K, with the film strained to the substrate. Indices are on the axes of each space group's standard setting. Each crystal was relaxed beforehand in r²SCAN+rVV10 in VASP. The learned potential PET-MAD ranked its faces and endings, and with D3 chose the arrangement, and but for magnetic metals and some other magnets set the film's thinning and inner displacements and each slab's far face, which DFT holds as they are. r²SCAN+rVV10 in our DFT code (PAW, 480 eV, dipole correction) relaxed up to 6 Å on each side of the interface, and the same atoms of each slab alone, for up to three pairs of endings. The values are those of the pair with the highest work of separation less the cost of its two cuts, which is the potential's less what the bare slabs gain in DFT.", "check_against_measurements": {"summary": "The works were compared with published values for 30 pairs. The 6 pairs of solid elements, whose values rest on estimated surface energies, were 0.27 J/m² off (root mean square), but the 24 of a metal on a carbide, nitride or boride, mostly measured as liquid drops and then raised by 28% (the median by which the solid metals' calculated surface energies exceed their liquids' measured surface tensions), were 1.3 J/m² too high on average, and their differences hardly beat predicting none (1.15 against 1.26 J/m²). The work functions of 41 faces, nearly all of elements, were 0.31 eV off, and 0.11 eV too low on average. Works between other compounds, and the distance, are unchecked. About a fifth of the library was added after this comparison: most of its magnets, ordered alloys and semimetals, every crystal of over 24 atoms, and those with Pr, Nd or a noble gas.", "properties": {"work of separation": {"bar": "missed, with an error in a change of 1.18 J/m², against a bar of 0.45 and 1.44 for predicting no change", "least_change_taken_as_resolved": "1.45 J/m²"}, "contact potential": {"bar": "missed, with an error in a change of 0.41 eV, against a bar of 0.30 and 0.82 for predicting no change", "least_change_taken_as_resolved": "0.45 eV"}}}, "warnings": ["Nothing tests how far the two crystals would react in time, or whether this interface could be grown. Other faces, endings or oxygen contents can give very different values."], "substrate": {"formula": "HfN", "space_group": "Fm-3m", "lattice_lengths_A": [4.514, 4.514, 4.514], "face": "(100)", "cells_in_the_ending": 1, "outer_planes_before_relaxing": "HfN, HfN at 2.3 Å", "on_the_relaxed_bare_face": "each element's outermost atom lies at a depth of 0.0 Å for N and 0.2 Å for Hf", "bare_work_function_eV": 2.15}, "film": {"formula": "PdSb2", "space_group": "Pa-3", "lattice_lengths_A": [6.495, 6.495, 6.495], "face": "(100)", "cells_in_the_ending": 1, "outer_planes_before_relaxing": "Sb₂, Pd₂ at 0.8 Å, Sb₂ at 1.6 Å", "on_the_relaxed_bare_face": "each element's outermost atom lies at a depth of 0.0 Å for Sb and 1.0 Å for Pd", "note": "The lattice lengths are the unstrained crystal's, and the bare levels the strained film's.", "bare_work_function_eV": 4.73}, "fit": "1 cell of PdSb₂(100) on 4 of HfN(100), with [001] along [011], in 40.8 Å² and 72 atoms; the film is strained by −1.7% and −1.7% in the plane and +1.7% along its normal", "values": {"work_of_separation_J_per_m2": 1.77, "shortest_distance_across_A": 2.88, "contact_potential_eV": 2.58}, "standard_errors": {}, "definitions": {"work_of_separation_J_per_m2": "The energy to part the interface into two relaxed slabs, with the film still strained.", "shortest_distance_across_A": "The shortest distance between an atom of the substrate and one of the film.", "contact_potential_eV": "The film's work function less the substrate's, on the bare faces that join."}, "search": ["the learned potential PET-MAD, with D3's dispersion, relaxed 32 placings, and has a work of separation of 1.73 J/m² for this one", "HfN ends, before relaxing and in one cell of its face, in HfN, HfN at 2.3 Å", "PdSb₂ ends, before relaxing and in one cell of its face, in Sb₂, Pd₂ at 0.8 Å, Sb₂ at 1.6 Å"], "other_endings": [], "bonding": "shortest distance across 2.88 Å (Sb–Hf, the film's atom first); contacts within 1.17 times their covalent radii and 0.7 Å of both atoms' shortest: Sb–Hf 14.7 per nm² at 2.88–3.54 Å, Pd–Hf 4.9 per nm² at 3.11–3.12 Å", "structure": {"cell_A": [[6.384, 0.0, 0.0], [0.0, 6.384, 0.0], [0.0, 0.0, 40.32]], "symbols": "Hf N Hf N Hf N Hf N Hf N Hf N Hf N Hf N Hf N Hf N Hf N Hf N Hf N Hf N Hf N Hf N Hf N Hf N Hf N Hf N Hf N Hf N Hf N Hf N Sb Sb Pd Pd Sb Sb Sb Sb Pd Pd Sb Sb Sb Sb Pd Pd Sb Sb Sb Sb Pd Pd Sb Sb", "substrate_atoms": 48, "positions_from_the_learned_potential_A": [[1.6, 1.6, 7.62], [0.01, 6.38, 7.42], [0.0, 6.38, 9.78], [1.6, 1.6, 9.76], [1.6, 1.6, 12.03], [0.0, 0.0, 12.03], [6.38, 0.0, 14.29], [1.6, 1.6, 14.26], [1.59, 1.59, 16.54], [6.38, 6.38, 16.66], [6.35, 6.33, 19.04], [1.59, 1.57, 18.79], [1.6, 4.79, 7.62], [0.01, 3.19, 7.42], [0.0, 3.19, 9.78], [1.6, 4.79, 9.76], [1.6, 4.79, 12.03], [0.0, 3.19, 12.03], [6.38, 3.19, 14.29], [1.6, 4.79, 14.25], [1.6, 4.79, 16.52], [0.01, 3.19, 16.58], [6.37, 3.14, 18.77], [1.61, 4.83, 18.68], [4.79, 1.6, 7.62], [3.2, 6.38, 7.42], [3.19, 6.38, 9.78], [4.79, 1.6, 9.76], [4.79, 1.6, 12.03], [3.19, 0.0, 12.03], [3.19, 0.01, 14.29], [4.79, 1.6, 14.27], [4.78, 1.6, 16.54], [3.2, 0.0, 16.58], [3.18, 0.05, 18.77], [4.78, 1.62, 18.78], [4.79, 4.79, 7.62], [3.2, 3.19, 7.42], [3.19, 3.19, 9.78], [4.79, 4.79, 9.76], [4.79, 4.79, 12.03], [3.19, 3.19, 12.03], [3.19, 3.19, 14.29], [4.79, 4.79, 14.25], [4.78, 4.78, 16.52], [3.19, 3.19, 16.66], [3.16, 3.25, 19.05], [4.81, 4.75, 18.68], [4.2, 2.26, 32.9], [1.01, 0.91, 32.9], [3.26, 0.02, 31.86], [0.07, 3.15, 31.86], [2.51, 3.94, 31.31], [5.7, 5.61, 31.31], [5.41, 2.37, 29.6], [2.22, 0.8, 29.6], [6.23, 6.37, 28.76], [3.04, 3.19, 28.75], [0.64, 3.97, 27.9], [3.84, 5.58, 27.9], [3.86, 2.39, 26.33], [0.66, 0.78, 26.33], [3.06, 0.0, 25.46], [6.25, 3.17, 25.46], [2.26, 3.98, 24.63], [5.46, 5.57, 24.63], [5.46, 2.33, 22.99], [2.26, 0.84, 22.99], [6.31, 6.34, 22.15], [3.12, 3.21, 22.15], [0.72, 3.94, 21.42], [3.91, 5.61, 21.42]], "relaxed_positions_A": [[1.6, 1.6, 7.62], [0.01, 6.38, 7.42], [0.0, 6.38, 9.78], [1.6, 1.6, 9.76], [1.6, 1.6, 12.03], [0.0, 0.0, 12.03], [6.39, -0.0, 14.32], [1.6, 1.6, 14.24], [1.6, 1.59, 16.52], [6.39, 6.39, 16.69], [6.38, 6.35, 19.01], [1.6, 1.58, 18.78], [1.6, 4.79, 7.62], [0.01, 3.19, 7.42], [0.0, 3.19, 9.78], [1.6, 4.79, 9.76], [1.6, 4.79, 12.03], [0.0, 3.19, 12.03], [6.39, 3.19, 14.33], [1.6, 4.78, 14.23], [1.6, 4.79, 16.52], [0.01, 3.19, 16.61], [6.38, 3.16, 18.79], [1.63, 4.82, 18.69], [4.79, 1.6, 7.62], [3.2, 6.38, 7.42], [3.19, 6.38, 9.78], [4.79, 1.6, 9.76], [4.79, 1.6, 12.03], [3.19, 0.0, 12.03], [3.2, 0.0, 14.33], [4.79, 1.59, 14.24], [4.79, 1.6, 16.52], [3.2, 0.0, 16.61], [3.19, 0.03, 18.79], [4.79, 1.61, 18.78], [4.79, 4.79, 7.62], [3.2, 3.19, 7.42], [3.19, 3.19, 9.78], [4.79, 4.79, 9.76], [4.79, 4.79, 12.03], [3.19, 3.19, 12.03], [3.2, 3.19, 14.32], [4.79, 4.79, 14.23], [4.79, 4.78, 16.52], [3.19, 3.19, 16.69], [3.18, 3.23, 19.01], [4.82, 4.75, 18.69], [4.15, 2.26, 32.9], [0.95, 0.91, 32.9], [3.21, 0.02, 31.86], [0.02, 3.15, 31.86], [2.45, 3.94, 31.31], [5.64, 5.61, 31.31], [5.36, 2.37, 29.61], [2.17, 0.8, 29.6], [6.18, 6.37, 28.76], [2.99, 3.19, 28.76], [0.59, 3.97, 27.9], [3.79, 5.58, 27.9], [3.79, 2.42, 26.33], [0.6, 0.75, 26.33], [2.99, 0.01, 25.49], [6.18, 3.16, 25.49], [2.19, 3.99, 24.65], [5.38, 5.57, 24.65], [5.46, 2.35, 22.97], [2.26, 0.83, 22.97], [6.31, 6.36, 22.13], [3.12, 3.2, 22.13], [0.73, 3.96, 21.45], [3.92, 5.6, 21.45]], "largest_force_eV_per_A": 0.02}, "run_times": ["structure search with the learned potential PET-MAD and D3 (72 atoms): 119 s on 16 vCPUs (AMD EPYC).", "r²SCAN+rVV10 relaxation of a slab in our DFT code, 3 runs (24 to 72 atoms): 114 to 406 s each on 16 vCPUs (Intel Xeon).", "r²SCAN+rVV10 single point of a slab in our DFT code, 3 runs (24 to 72 atoms): 45 to 181 s each on 16 vCPUs (AMD EPYC, Intel Xeon)."]}